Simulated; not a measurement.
{"formula": "La2Mg6Ag3", "space_group": "P-62m", "property": "plasma frequency and Fermi velocity", "method": {"name": "r²SCAN", "program": "The DFT code and BoltzTraP2 26.3.1", "known_error": "In our tests on 28 metals, its plasma frequencies missed the measured ones by 13% in the median and were mostly too high, most of all in the magnets Fe and FeSn, at 1.7 and 2.6 times the measured."}, "notes": ["BoltzTraP2 interpolated the bands from 1056 irreducible k-points. The sums over the Fermi surface are at 300 K, without spin–orbit coupling. The plasma frequency is Drude's, unscreened. All electrons are taken to have one mean free path λ, which isn't calculated. Correlations that make electrons heavier are left out.", "These are the figures of the magnetic order that is given, and can change much with that order."], "caution": "The crystal's structure or ground state is in some doubt; see the notes after the results.", "structure": {"cell": {"a": 8.589, "c": 4.305}, "sites": [["La", "2c", "1/3", "2/3", 0], ["Mg", "3f", 0.2023, 0, 0], ["Mg", "3g", 0.7074, 0, 0.5], ["Ag", "3g", 0.39, 0, 0.5]], "relaxed_in": "r²SCAN", "starting_structure": "a calculated one from the Alexandria database"}, "values": {"plasma_frequency_eV": 3.56, "rms_fermi_velocity_1e5_m_per_s": 3.88, "resistivity_times_mean_free_path_1e-16_ohm_m2": 16.7, "lowest_plasma_frequency_eV": 2.96, "highest_plasma_frequency_eV": 4.52, "resistivity_times_mean_free_path_along_best_axis_1e-16_ohm_m2": 10.7, "resistivity_times_mean_free_path_along_worst_axis_1e-16_ohm_m2": 23.1, "spin_polarisation_of_current_percent": -4}, "ground_state": {"method": "r²SCAN", "program": "dft", "energy_above_hull_meV_per_atom": 100, "magnetic_order": "ferromagnetic", "kind_of_order_is_decided_in_this_method": false}, "notes_on_the_results": {"notes": ["The plasma frequency is 2.96 eV in the ab plane and 4.52 along c, with a root mean square of 3.56.", "The resistivity times λ is 23.1 × 10⁻¹⁶ Ω m² in the ab plane and 10.7 along c, with a harmonic mean of 16.7.", "The mean plasma frequency is 2.46 eV for the majority spin and 2.57 eV for the minority spin, which add in squares. In these sums the two spins have 0.36 and 0.45 states per eV and atom, with root-mean-square velocities of 4.04 and 3.75 × 10⁵ m/s. With one relaxation time, the current's spin polarisation is 4%, in favour of the minority spin.", "The remaining notes are on the crystal's structure and ground state.", "The magnetic order is undecided, since the lowest states are too close to rank with confidence. DFT often gives a metal weak moments that the real one lacks, so this one's may not be real."]}, "run_times": {"this_property": ["r²SCAN single point with band energies, 10 runs (11 atoms, 432 k-points, spin-polarised): from 32 s (bands at 80 k-points) to 87 s (bands at 432 k-points) on 16 vCPUs, summing to 11 min.", "BoltzTraP2, band interpolation and Boltzmann transport, 5 runs (11 atoms): from 5 s (14 bands, 80 irreducible k-points) to 15 s (17 bands, 1,056 irreducible k-points) on 4 vCPUs (AMD EPYC), summing to 41 s.", "Together these used 3.0 vCPU-hours."]}}